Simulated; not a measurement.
{"formula": "NiRhCu", "space_group": "P3m1", "property": "relaxed structure and formation energy", "method": {"name": "r²SCAN", "program": "dft", "known_error": "On magnetic metals in our tests, it missed measured formation enthalpies by 0.08 eV per atom and volumes by 2% on average. Its competing phases and elements may have used any of our builds. Put on one zero, their energies agreed within 0.13 meV per atom in nine of ten, but about one magnetic run in fifty ended in another state."}, "notes": ["A learned potential took the relaxation's first steps, and DFT finished it. No distortion of lower symmetry was looked for, except any that an order of spins or orbitals brings, so the crystal may be unstable against one.", "The hull is built from a list of measured and predicted phases of these elements, in the same method. Most of those were relaxed by a learned potential and then loosely by DFT, which in a few left the potential's cell as it was.", "In our tests the cohesive energies of 22 transition metals missed by 0.4 eV per atom on average, and a compound carries its elements' errors in proportion.", "The states at the Fermi level are averaged over about 0.1 eV.", "The formation energy is relative to ferromagnetic fcc Ni, fcc Rh and fcc Cu.", "Our list of phases has no other structure of this formula, so none was compared.", "r²SCAN can give a metal moments that are too large, or that the real one lacks, and can choose the wrong order."], "caution": "Some of these results are doubtful; see the notes after them.", "values": {"formation_energy_eV_per_atom": 0.055, "energy_above_hull_meV_per_atom": 56, "cohesive_energy_eV_per_atom": 4.61, "band_gap_eV": 0.0, "states_at_fermi_level_per_eV_per_atom": 0.65, "unenhanced_sommerfeld_coefficient_mJ_per_K2_per_mol_of_atoms": 1.54, "density_g_per_cm3": 10.23, "volume_Å3_per_atom": 12.19, "magnetic_order": "ferromagnetic", "kind_of_order_is_decided_in_this_method": false, "net_moment_μB_per_formula_unit": 1.28, "dimensions_of_bonding": 3, "is_polar": true, "nearest_neighbours_Å": {"Ni–Cu": 2.5, "Ni–Rh": 2.54}, "neighbours": {"Ni": "3 Cu at 2.50 Å, 3 Rh at 2.54 Å and 6 Ni at 2.61 Å [cuboctahedron]", "Rh": "3 Ni at 2.54 Å, 6 Rh at 2.61 Å and 3 Cu at 2.64 Å [cuboctahedron]", "Cu": "3 Ni at 2.50 Å, 6 Cu at 2.61 Å and 3 Rh at 2.64 Å [cuboctahedron]"}, "lowest_mixture_of_other_formulas": [{"formula": "Ni4Rh", "space_group": "I4/m", "share_of_atoms": 0.417, "formation_energy_eV_per_atom": -0.002, "structure_is_from": "Alexandria"}, {"formula": "Cu", "share_of_atoms": 0.333}, {"formula": "Rh", "share_of_atoms": 0.25}], "energy_above_that_mixture_meV_per_atom": 56}, "structure": {"cell": {"a": 2.606, "c": 6.214}, "sites": [["Ni", "1a", 0, 0, 0], ["Rh", "1b", "1/3", "2/3", 0.3301], ["Cu", "1c", "2/3", "1/3", 0.6795]], "relaxed_in": "r²SCAN", "before_relaxation": {"source": "a calculated one from the Alexandria database", "space_group": "P3m1", "cell": {"a": 2.637, "c": 6.285}, "sites": [["Ni", "1a", 0, 0, 0], ["Rh", "1b", "1/3", "2/3", 0.3309], ["Cu", "1c", "2/3", "1/3", 0.6791]]}}, "notes_on_the_results": {"notes": ["The magnetic order is undecided, since the lowest states are too close to rank with confidence."]}, "run_times": {"relaxation_and_ground_state": ["The learned potential PET-OMat, first guess at the structure, which DFT may not use (3 atoms): 13 s on 4 vCPUs (AMD EPYC).", "r²SCAN single point, 10 runs: from 6 s (3 atoms, 243 k-points, spin-polarised) to 31 s (6 atoms, 900 k-points, spin-polarised, light settings) on 4 vCPUs (Intel Xeon), summing to 2.6 min.", "r²SCAN single point, 8 runs (spin-polarised): from 9 s (6 atoms, 896 k-points, light settings) to 43 s (12 atoms, 448 k-points, light settings) on 16 vCPUs, summing to 3.3 min.", "r²SCAN relaxation (3 atoms, 1,125 k-points, spin-polarised, 5 steps): 13 s on 4 vCPUs (Intel Xeon).", "r²SCAN relaxation, 3 runs (spin-polarised): from 16 s (3 atoms, 6,561 k-points, 6 steps) to 75 s (6 atoms, 3,528 k-points, 4 steps) on 16 vCPUs, summing to 2.1 min.", "r²SCAN single point with band energies (3 atoms, 7,056 k-points, bands at 639 k-points, spin-polarised): 13 s on 16 vCPUs (AMD EPYC).", "Together these used 1.7 vCPU-hours."]}}